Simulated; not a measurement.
{"formula": "Mn3Fe5", "space_group": "Cmmm", "property": "relaxed structure and formation energy", "method": {"name": "r²SCAN", "program": "dft", "known_error": "On magnetic metals in our tests, it missed measured formation enthalpies by 0.08 eV per atom and volumes by 2% on average. Its competing phases and elements may have used one too. Put on one zero, their energies agreed within 0.13 meV per atom in nine of ten, but about one magnetic run in fifty ended in another state."}, "notes": ["A learned potential took the relaxation's first steps, and DFT finished it. No distortion of lower symmetry was looked for, except any that an order of spins or orbitals brings, so the crystal may be unstable against one.", "The hull is built from a list of measured and predicted phases of these elements, in the same method. Most of those were relaxed by a learned potential and then loosely by DFT, which in a few left the potential's cell as it was.", "In our tests the cohesive energies of 22 transition metals missed by 0.4 eV per atom on average, and a compound carries its elements' errors in proportion.", "The states at the Fermi level are averaged over about 0.1 eV.", "A label such as Mn1 counts that element's sites, in the structure's order.", "The formation energy is relative to antiferromagnetic δ-Mn (lower in r²SCAN than its usual form) and ferromagnetic bcc Fe.", "Our list of phases has no other structure of this formula, so none was compared.", "r²SCAN puts the magnetic metals Cr, Fe and Co too low in energy beside many of their compounds, so one that has been made can seem unstable, most of all where that element is among its competing phases. In our tests, the formation energies of CoSb, Co₂P, Zr₂Co, HfCo₂, FeGe, FeSi and Cr₃Si lay about 0.1 to 0.2 eV per atom above measured ones, but those of Pt's alloys with Cr or Fe (CrPt₃, FePt, FePt₃ and Fe₃Pt) lay about as far below.", "r²SCAN can give a metal moments that are too large, or that the real one lacks, and can choose the wrong order.", "r²SCAN's large moments on Mn made several metals' volumes over 5% too large in our tests."], "caution": "Some of these results are doubtful; see the notes after them.", "values": {"formation_energy_eV_per_atom": 0.083, "energy_above_hull_meV_per_atom": 83, "cohesive_energy_eV_per_atom": 4.04, "band_gap_eV": 0.0, "states_at_fermi_level_per_eV_per_atom": 0.63, "unenhanced_sommerfeld_coefficient_mJ_per_K2_per_mol_of_atoms": 1.5, "density_g_per_cm3": 7.47, "volume_Å3_per_atom": 12.34, "magnetic_order": "ferrimagnetic", "kind_of_order_is_decided_in_this_method": true, "net_moment_μB_per_formula_unit": 15.86, "dimensions_of_bonding": 3, "is_polar": false, "nearest_neighbours_Å": {"Mn–Mn": 2.48, "Fe–Fe": 2.49}, "neighbours": {"Mn1": "6 Mn (4 at 2.48 and 2 at 3.02 Å) and 8 Fe (4 at 2.61 and 4 at 2.86 Å)", "Mn2": "4 Mn (2 at 2.48 and 2 at 3.02 Å) and 10 Fe at 2.52 to 2.89 Å", "Fe1": "8 Fe (4 at 2.49 and 4 at 2.86 Å) and 4 Mn at 2.52 Å", "Fe2": "6 Fe (4 at 2.50 and 2 at 2.86 Å) and 6 Mn (4 at 2.55 and 2 at 2.86 Å)", "Fe3": "6 Fe (2 at 2.49 and 4 at 2.50 Å) and 6 Mn (2 at 2.61, 2 at 2.82 and 2 at 2.89 Å)"}, "lowest_mixture_of_other_formulas": [{"formula": "Fe", "share_of_atoms": 0.625}, {"formula": "Mn", "share_of_atoms": 0.375}], "energy_above_that_mixture_meV_per_atom": 83}, "structure": {"cell": {"a": 7.966, "b": 8.199, "c": 3.022}, "sites": [["Mn", "2a", 0, 0, 0], ["Mn", "4h", 0.2468, 0, 0.5], ["Fe", "2b", 0.5, 0, 0], ["Fe", "4e", 0.25, 0.25, 0], ["Fe", "4j", 0, 0.2588, 0.5]], "relaxed_in": "r²SCAN", "before_relaxation": {"source": "a calculated one from the Alexandria database", "space_group": "Cmmm", "cell": {"a": 7.04, "b": 7.12, "c": 3.519}, "sites": [["Mn", "2a", 0, 0, 0], ["Mn", "4h", 0.249, 0, 0.5], ["Fe", "2b", 0.5, 0, 0], ["Fe", "4e", 0.25, 0.25, 0], ["Fe", "4j", 0, 0.2537, 0.5]]}}, "notes_on_the_results": {"notes": ["The crystal's relaxation moved far from the starting structure."]}, "run_times": {"relaxation_and_ground_state": ["The learned potential PET-OMat, first guess at the structure, which DFT may not use (8 atoms): 9 s on 4 vCPUs (AMD EPYC).", "r²SCAN single point, 29 runs (8 atoms, spin-polarised): from 9 s (120 k-points) to 40 s (448 k-points, light settings) on 4 vCPUs (AMD EPYC), summing to 9.9 min.", "r²SCAN single point, 34 runs (spin-polarised): from 10 s (8 atoms, 448 k-points, light settings) to 41 s (16 atoms, 6×6×6 k-mesh, light settings) on 16 vCPUs, summing to 10 min.", "r²SCAN relaxation, 10 runs (spin-polarised): from 11 s (8 atoms, 384 k-points, 4 steps) to 96 s (16 atoms, 192 k-points, 19 steps) on 16 vCPUs (AMD EPYC), summing to 4.7 min.", "r²SCAN single point, 3 runs (8 atoms, 448 k-points, spin-polarised, light settings): 53 to 61 s each on 4 vCPUs (AMD EPYC), summing to 2.8 min.", "r²SCAN single point, 4 runs (8 atoms, 512 k-points, spin-polarised, light settings): 64 s to 2.1 min each on 16 vCPUs (AMD EPYC), summing to 6.8 min.", "r²SCAN single point, with its SCF unconverged, 4 runs (8 atoms, 512 k-points, spin-polarised, light settings): 2.9 to 3.7 min each on 4 vCPUs (AMD EPYC), summing to 14 min.", "r²SCAN single point with band energies (8 atoms, 900 k-points, bands at 359 k-points, spin-polarised): 20 s on 16 vCPUs (AMD EPYC).", "Together these used 7.6 vCPU-hours."]}}